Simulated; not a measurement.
{"formula": "VRu3", "space_group": "P6_3/mmc", "property": "Mössbauer parameters", "of": {"nucleus": "99Ru"}, "method": {"name": "r²SCAN", "program": "dft", "known_error": "In our tests its isomer shifts missed 11 measured ones by 0.06 mm/s on average, of a range of 1.9."}, "notes": ["The parameters are for atoms at rest. Velocities are for the γ ray of 89.4 keV. The coupling is eQVzz, for the excited level's tabulated quadrupole moment Q of +231 mb (Stone, IAEA, INDC(NDS)-0833, 2021).", "The hyperfine field rests on the calculated magnetic order, leaves out its orbital and dipolar parts, which can be as large, and isn't given as a value. In our tests on two oxides, with parallel spins, it was 0.9 and 2.9 times the measured one.", "The isomer shift is against Ru metal, from the density at the nucleus by a straight line that is fitted to the measured shifts of 11 sites. Four of those are complex ions, which we calculated in salts of our own choice. We haven't compared this nucleus's calculated couplings with measured ones.", "The gradients are those of the magnetic state, whose order, uneven filling of the orbitals or slight distortion can give a site a gradient or an asymmetry that the structure's symmetry forbids."], "caution": "The crystal's structure or ground state is in some doubt; see the notes after the results.", "values": {"sites": {"Ru": {"isomer_shift_mm_per_s": 0.08, "quadrupole_coupling_mm_per_s": 0.1, "Vzz_1e21_V_per_m2": 1.23, "asymmetry": 0.7, "Vzz_axis": "along c", "contact_hyperfine_field_T": null}}}, "structure": {"cell": {"a": 5.415, "c": 4.234}, "sites": [["V", "2c", "1/3", "2/3", 0.25], ["Ru", "6h", 0.8307, 0.6614, 0.25]], "relaxed_in": "r²SCAN", "starting_structure": "a calculated one from the Materials Project"}, "ground_state": {"method": "r²SCAN", "program": "dft", "energy_above_hull_meV_per_atom": 71, "magnetic_order": "ferromagnetic"}, "notes_on_the_results": {"notes": ["At Ru the calculation gives a contact hyperfine field of +3.3 T, counted as positive along the crystal's net spin moment.", "By Löwdin's projections, Ru's d orbitals hold 7.28 electrons, and dxy + dx²−y² − (dxz + dyz)/2 − dz² is +0.03, with z along the axis of Vzz. These counts move charge from anions to cations, so they compare only between sites with like neighbours, and to about 0.03 electron. A positive imbalance makes Vzz more positive, but uneven p orbitals, which aren't counted, often outweigh it.", "The remaining notes are on the crystal's structure and ground state.", "DFT often gives a metal weak moments that the real one lacks, so this one's may not be real."]}, "run_times": {"this_property": ["r²SCAN single point with electric field gradients, 2 runs (8 atoms, spin-polarised): 40 s (2,160 k-points) and 53 s (4,275 k-points) on 16 vCPUs (AMD EPYC).", "r²SCAN single point (8 atoms, 972 k-points, spin-polarised): 84 s on 4 vCPUs (AMD EPYC).", "Together these used 30 vCPU-minutes."]}}